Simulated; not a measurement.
{"material": "amorphous Hf₅₈Zr₂₃La₁₉ oxide", "nominal_atomic_percent": {"Hf": 19.97, "La": 6.54, "O": 65.58, "Zr": 7.92}, "how_its_cells_were_made": "The learned potential PET-MAD-S 1.6 cooled 6 melts of about 100 atoms (starting temperature 4300 to 4500 K) at 94 to 99 K/ps, with its pressure corrected to DFT's, to 45% of their starting temperature, and then to 300 K in a few ps. VASP, in r²SCAN+rVV10 without spin, then relaxed each glass's atoms and volume at 0 K. Springs kept the hot anions from pairing. So fast a quench leaves more disorder than a real glass has, and the composition may really crystallise or unmix.", "cell": "Number 4 of 6. One cell's values scatter about the glass's.", "atoms_in_the_cell": {"Hf": 20, "La": 6, "O": 65, "Zr": 8}, "structure": {"method": "A learned potential's quench, last relaxed in r²SCAN+rVV10 by our DFT code.", "cubic_cell_side_angstrom": 11.003, "positions_angstrom": {"Hf": [[9.51, 5.76, 0.97], [6.83, 1.91, 8.49], [3.39, 2.81, 9.03], [0.53, 7.41, 2.87], [1.61, 5.11, 7.39], [3.84, 10.73, 9.57], [8.88, 2.0, 5.49], [9.39, 8.95, 0.5], [6.96, 10.2, 4.34], [6.41, 9.24, 8.12], [9.3, 7.0, 8.34], [4.35, 5.37, 0.65], [6.47, 7.04, 5.71], [4.1, 6.3, 3.66], [7.05, 7.36, 2.4], [9.51, 8.24, 5.28], [3.23, 3.21, 3.77], [8.72, 1.46, 0.76], [6.43, 10.09, 0.59], [4.13, 0.36, 6.19]], "La": [[10.0, 3.43, 8.87], [1.35, 7.51, 10.03], [2.33, 8.16, 5.99], [1.02, 1.33, 6.64], [1.33, 3.71, 0.91], [3.41, 10.24, 2.76]], "O": [[5.13, 1.42, 9.78], [0.31, 8.94, 4.26], [10.64, 9.62, 10.02], [9.3, 7.59, 2.12], [7.48, 1.11, 4.53], [5.5, 9.52, 9.9], [5.02, 6.92, 1.89], [1.32, 5.84, 5.56], [1.31, 10.96, 2.06], [0.12, 3.63, 6.44], [2.32, 10.52, 5.62], [10.95, 5.86, 8.34], [2.47, 5.91, 0.16], [7.7, 5.51, 1.74], [8.14, 2.79, 7.25], [8.45, 6.91, 6.51], [8.16, 2.3, 9.99], [5.57, 1.66, 6.8], [7.42, 8.28, 0.59], [10.64, 1.41, 4.48], [5.99, 7.31, 7.75], [10.74, 1.76, 0.44], [8.24, 10.6, 10.71], [6.67, 1.04, 1.25], [4.54, 7.58, 5.2], [0.05, 0.83, 8.92], [3.72, 3.53, 10.91], [0.5, 8.45, 1.22], [3.26, 2.11, 5.46], [9.51, 10.68, 1.8], [5.37, 6.05, 10.16], [5.58, 3.17, 4.22], [6.27, 9.44, 2.56], [2.29, 9.66, 10.07], [8.92, 3.85, 4.53], [3.77, 4.8, 4.97], [8.27, 8.68, 8.84], [5.69, 3.75, 1.5], [3.33, 4.8, 2.43], [2.5, 7.59, 3.41], [8.47, 2.9, 2.05], [9.82, 7.12, 10.49], [6.24, 5.91, 3.89], [7.63, 7.99, 4.24], [6.21, 5.15, 6.48], [1.49, 3.56, 9.03], [8.24, 5.4, 8.97], [4.45, 9.95, 7.66], [0.09, 5.49, 2.23], [3.05, 1.06, 8.02], [2.37, 6.89, 7.91], [4.42, 10.76, 0.77], [3.58, 1.77, 2.4], [2.56, 1.29, 10.52], [4.94, 10.72, 4.5], [10.31, 8.73, 7.17], [9.75, 0.62, 6.77], [10.39, 4.4, 10.91], [5.52, 3.59, 8.51], [10.23, 6.6, 4.39], [1.26, 3.49, 3.59], [3.34, 4.02, 7.39], [6.75, 9.26, 6.12], [9.05, 10.03, 4.46], [7.48, 0.04, 8.15]], "Zr": [[7.08, 3.92, 3.06], [6.31, 5.47, 8.59], [10.73, 10.78, 3.39], [9.52, 10.43, 8.39], [0.89, 0.2, 10.81], [4.86, 1.96, 0.86], [5.02, 3.58, 6.18], [10.88, 4.61, 4.6]]}}, "density": {"method": "The volume that VASP's r²SCAN+rVV10 gave after the learned potential's quench.", "known_error": "It was 4% from the measured density (root mean square) in 45 oxide glasses and dense films.", "g_per_cm3": 7.69}, "thermal_conductivity": {"method": "Calculated by the harmonic theory of Allen and Feldman, in r²SCAN+rVV10 without spin, by our plane-wave PAW DFT code. That relaxed the cell's atoms again at its volume, to 0.003 eV/Å, and found its force constants by perturbation theory, at 500 eV and Γ. They were interpolated to 4×4×4 wavevectors, with the long-ranged forces of the Born charges. A mode's diffusivity sums its couplings to the others by the heat flux, and we gave that sum's delta function a Gaussian's standard deviation of 1.1 meV, which is four spacings of the lower half of the modes. The modes have Bose–Einstein statistics, and the structure is frozen at every temperature. Anharmonicity, the long free paths of sound waves, any electrons' heat and a film's interfaces are left out.", "known_error": "It usually reads low, and it failed its check on films. For about 55 bulk oxide glasses at room temperature, it gave a median 0.8 of the measured value, and 0.65 to 1.1 for eight in ten. About a quarter of those were measured as diffusivities, which we multiplied by our own heat capacities. For 19 oxide and nitride films the median was 0.8 too, but that range was 0.5 to 1.6, and it predicted the changes between one laboratory's films no better than assuming none. In–Zn and In–Ga–Zn oxides read 0.45 to 0.75, and no oxide of Hf or Zr could be checked. Other temperatures are nearly unchecked, and the cold values can be much lower still, as Si₃N₄'s was at 100 K.", "at_300_k_w_per_m_k": 0.774, "along_x_y_and_z_at_300_k_w_per_m_k": [0.803, 0.746, 0.772], "by_temperature_w_per_m_k": {"100 K": 0.391, "150 K": 0.535, "200 K": 0.643, "250 K": 0.719, "300 K": 0.774, "400 K": 0.841, "500 K": 0.878, "600 K": 0.901}}, "dielectric_response": {"method": "Perturbation theory in r²SCAN+rVV10 by our DFT code, on a shifted 2×2×2 mesh, with the ions' part from the harmonic modes at Γ. One soft mode can dominate that part in a cell.", "known_error": "These weren't themselves checked against measurements. In 356 oxide cells both constants were a median 2% above those of a method in VASP, whose static constant erred by about 25% against measured oxides. That one was 1.6 to 1.8 times too high for five of nine films with much La or Zr, and only 0.4 to 0.6 of the four highest measured constants, those of Nb₂O₅, SrTa₂O₆, LaLuO₃ and a bismuth borate.", "electronic_dielectric_constant": 4.29, "static_dielectric_constant": 20.2, "mean_born_charges_e": {"Hf": 4.9, "La": 4.3, "O": -2.53, "Zr": 5.09}}, "run_times": ["r²SCAN+rVV10 relaxation, perturbation theory with a field and Allen–Feldman sums in our DFT code (99 atoms): 790 s on 16 vCPUs (AMD EPYC)."]}